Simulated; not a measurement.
{"formula": "C22H19NOSe", "space_group": "P1", "property": "electric field gradients and quadrupole couplings", "method": {"name": "r²SCAN+rVV10", "program": "dft", "known_error": "In our tests on 74 crystals, 83 quadrupole couplings of various elements lay typically 10% from the measured ones, and within 25% four times in five, though small ones can be far off."}, "notes": ["The gradients are for atoms at rest. Vzz is the tensor's principal value of largest size. A coupling is the size of eQVzz/h, for the isotope's tabulated quadrupole moment Q (Stone, IAEA, INDC(NDS)-0833, 2021). A site's number counts its element's sites in the structure's order.", "Our tests had no ²H, and no ¹⁴N in a molecule. Where water or a CH₃, NH₃ or NH₄ group turns, a measured coupling is an average, and can be far smaller.", "The remaining notes are on the crystal's structure and ground state.", "In a crystal of molecules, the gap in r²SCAN+rVV10 was typically 35 to 45% narrower than by G₀W₀ in our tests."], "values": {"sites": {"C1": {"Vzz_1e21_V_per_m2": 3.06, "asymmetry": 0.05}, "C2": {"Vzz_1e21_V_per_m2": 3.54, "asymmetry": 0.33}, "C3": {"Vzz_1e21_V_per_m2": 3.24, "asymmetry": 0.19}, "C4": {"Vzz_1e21_V_per_m2": 3.21, "asymmetry": 0.62}, "C5": {"Vzz_1e21_V_per_m2": 3.53, "asymmetry": 0.47}, "C6": {"Vzz_1e21_V_per_m2": 2.68, "asymmetry": 0.21}, "C7": {"Vzz_1e21_V_per_m2": 2.4, "asymmetry": 0.62}, "C8": {"Vzz_1e21_V_per_m2": 3.01, "asymmetry": 0.14}, "C9": {"Vzz_1e21_V_per_m2": 2.88, "asymmetry": 0.16}, "C10": {"Vzz_1e21_V_per_m2": 3.0, "asymmetry": 0.1}, "C11": {"Vzz_1e21_V_per_m2": 3.07, "asymmetry": 0.1}, "C12": {"Vzz_1e21_V_per_m2": 2.93, "asymmetry": 0.17}, "C13": {"Vzz_1e21_V_per_m2": 3.44, "asymmetry": 0.12}, "C14": {"Vzz_1e21_V_per_m2": 3.79, "asymmetry": 0.06}, "C15": {"Vzz_1e21_V_per_m2": 2.99, "asymmetry": 0.16}, "C16": {"Vzz_1e21_V_per_m2": 3.0, "asymmetry": 0.16}, "C17": {"Vzz_1e21_V_per_m2": 3.02, "asymmetry": 0.07}, "C18": {"Vzz_1e21_V_per_m2": 2.18, "asymmetry": 0.58}, "C19": {"Vzz_1e21_V_per_m2": 3.16, "asymmetry": 0.04}, "C20": {"Vzz_1e21_V_per_m2": 2.3, "asymmetry": 0.75}, "C21": {"Vzz_1e21_V_per_m2": 2.92, "asymmetry": 0.17}, "C22": {"Vzz_1e21_V_per_m2": 4.44, "asymmetry": 0.19}, "H1": {"Vzz_1e21_V_per_m2": 2.84, "asymmetry": 0.07, "isotope": "2H", "quadrupole_coupling_size_MHz": 0.197, "highest_NQR_line_MHz": 0.151}, "H2": {"Vzz_1e21_V_per_m2": 2.68, "asymmetry": 0.05, "isotope": "2H", "quadrupole_coupling_size_MHz": 0.185, "highest_NQR_line_MHz": 0.141}, "H3": {"Vzz_1e21_V_per_m2": 2.85, "asymmetry": 0.06, "isotope": "2H", "quadrupole_coupling_size_MHz": 0.197, "highest_NQR_line_MHz": 0.15}, "H4": {"Vzz_1e21_V_per_m2": 2.88, "asymmetry": 0.07, "isotope": "2H", "quadrupole_coupling_size_MHz": 0.199, "highest_NQR_line_MHz": 0.152}, "H5": {"Vzz_1e21_V_per_m2": 2.9, "asymmetry": 0.07, "isotope": "2H", "quadrupole_coupling_size_MHz": 0.2, "highest_NQR_line_MHz": 0.154}, "H6": {"Vzz_1e21_V_per_m2": 2.68, "asymmetry": 0.07, "isotope": "2H", "quadrupole_coupling_size_MHz": 0.185, "highest_NQR_line_MHz": 0.142}, "H7": {"Vzz_1e21_V_per_m2": 2.9, "asymmetry": 0.06, "isotope": "2H", "quadrupole_coupling_size_MHz": 0.201, "highest_NQR_line_MHz": 0.153}, "H8": {"Vzz_1e21_V_per_m2": 2.86, "asymmetry": 0.07, "isotope": "2H", "quadrupole_coupling_size_MHz": 0.197, "highest_NQR_line_MHz": 0.152}, "H9": {"Vzz_1e21_V_per_m2": 2.86, "asymmetry": 0.06, "isotope": "2H", "quadrupole_coupling_size_MHz": 0.198, "highest_NQR_line_MHz": 0.151}, "H10": {"Vzz_1e21_V_per_m2": 2.88, "asymmetry": 0.06, "isotope": "2H", "quadrupole_coupling_size_MHz": 0.199, "highest_NQR_line_MHz": 0.152}, "H11": {"Vzz_1e21_V_per_m2": 2.58, "asymmetry": 0.05, "isotope": "2H", "quadrupole_coupling_size_MHz": 0.178, "highest_NQR_line_MHz": 0.136}, "H12": {"Vzz_1e21_V_per_m2": 2.88, "asymmetry": 0.05, "isotope": "2H", "quadrupole_coupling_size_MHz": 0.199, "highest_NQR_line_MHz": 0.152}, "H13": {"Vzz_1e21_V_per_m2": 2.78, "asymmetry": 0.04, "isotope": "2H", "quadrupole_coupling_size_MHz": 0.192, "highest_NQR_line_MHz": 0.146}, "H14": {"Vzz_1e21_V_per_m2": 2.79, "asymmetry": 0.03, "isotope": "2H", "quadrupole_coupling_size_MHz": 0.193, "highest_NQR_line_MHz": 0.146}, "H15": {"Vzz_1e21_V_per_m2": 2.88, "asymmetry": 0.06, "isotope": "2H", "quadrupole_coupling_size_MHz": 0.199, "highest_NQR_line_MHz": 0.152}, "H16": {"Vzz_1e21_V_per_m2": 2.69, "asymmetry": 0.08, "isotope": "2H", "quadrupole_coupling_size_MHz": 0.186, "highest_NQR_line_MHz": 0.143}, "H17": {"Vzz_1e21_V_per_m2": 2.89, "asymmetry": 0.06, "isotope": "2H", "quadrupole_coupling_size_MHz": 0.199, "highest_NQR_line_MHz": 0.153}, "H18": {"Vzz_1e21_V_per_m2": 2.78, "asymmetry": 0.06, "isotope": "2H", "quadrupole_coupling_size_MHz": 0.192, "highest_NQR_line_MHz": 0.147}, "H19": {"Vzz_1e21_V_per_m2": 2.87, "asymmetry": 0.07, "isotope": "2H", "quadrupole_coupling_size_MHz": 0.198, "highest_NQR_line_MHz": 0.152}, "O": {"Vzz_1e21_V_per_m2": -16.9, "asymmetry": 0.12, "isotope": "17O", "quadrupole_coupling_size_MHz": 10.4, "highest_NQR_line_MHz": 3.12}, "N": {"Vzz_1e21_V_per_m2": -5.8, "asymmetry": 0.07, "Vzz_axis": "at 87° to its shortest bond (to C)", "isotope": "14N", "quadrupole_coupling_size_MHz": 2.87, "highest_NQR_line_MHz": 2.2}, "Se": {"Vzz_1e21_V_per_m2": 45.9, "asymmetry": 0.7}}}, "structure": {"cell": {"a": 6.851, "b": 7.743, "c": 9.128, "alpha": 103.86, "beta": 106.55, "gamma": 99.33}, "sites": [["C", "1a", 0, 0, 0], ["C", "1a", 0.0021, 0.4181, 0.6005], ["C", "1a", 0.0608, 0.1619, 0.967], ["C", "1a", 0.1889, 0.5027, 0.8903], ["C", "1a", 0.3911, 0.5339, 0.7131], ["C", "1a", 0.4117, 0.2079, 0.6098], ["C", "1a", 0.4197, 0.3818, 0.5895], ["C", "1a", 0.4424, 0.0681, 0.498], ["C", "1a", 0.4559, 0.4124, 0.4542], ["C", "1a", 0.4818, 0.1005, 0.3642], ["C", "1a", 0.4878, 0.2726, 0.3424], ["C", "1a", 0.6756, 0.0763, 0.012], ["C", "1a", 0.7377, 0.2403, 0.9826], ["C", "1a", 0.8062, 0.956, 0.0205], ["C", "1a", 0.9002, 0.8706, 0.5487], ["C", "1a", 0.9158, 0.8588, 0.398], ["C", "1a", 0.9283, 0.728, 0.6139], ["C", "1a", 0.9301, 0.2833, 0.9581], ["C", "1a", 0.9602, 0.7043, 0.3131], ["C", "1a", 0.9715, 0.5721, 0.5286], ["C", "1a", 0.9881, 0.5613, 0.3784], ["C", "1a", 0.9828, 0.4534, 0.9165], ["H", "1a", 0.0234, 0.4411, 0.3121], ["H", "1a", 0.0202, 0.3024, 0.5143], ["H", "1a", 0.1014, 0.9062, 0.0086], ["H", "1a", 0.2109, 0.1962, 0.9499], ["H", "1a", 0.3787, 0.1812, 0.7128], ["H", "1a", 0.389, 0.6566, 0.6737], ["H", "1a", 0.4337, 0.933, 0.5139], ["H", "1a", 0.4596, 0.546, 0.4355], ["H", "1a", 0.5045, -0.0095, 0.2767], ["H", "1a", 0.5171, 0.3003, 0.2386], ["H", "1a", 0.5189, 0.5699, 0.8271], ["H", "1a", 0.525, 0.0399, 0.0282], ["H", "1a", 0.6409, 0.3382, 0.9786], ["H", "1a", 0.7555, 0.8272, 0.0419], ["H", "1a", 0.8651, 0.9907, 0.6154], ["H", "1a", 0.8682, 0.3704, 0.6351], ["H", "1a", 0.8953, 0.9703, 0.3471], ["H", "1a", 0.9138, 0.7353, 0.7303], ["H", "1a", 0.9749, 0.695, 0.1966], ["O", "1a", 0.8675, 0.5588, 0.9056], ["N", "1a", 0.1942, 0.4799, 0.7436], ["Se", "1a", 0.404, 0.6048, 0.0805]], "relaxed_in": "r²SCAN+rVV10", "starting_structure": "a measured one from the Crystallography Open Database"}, "ground_state": {"method": "r²SCAN+rVV10", "program": "dft", "energy_above_hull_meV_per_atom": 190, "magnetic_order": "none"}, "notes_on_the_results": {"notes": ["By Löwdin's projections, N's p orbital along the axis of Vzz holds 1.46 electrons, and the two across it 1.18 each on average. These counts move charge from anions to cations, so they compare only between sites with like neighbours, and to about 0.03 electron. In our tests such counts followed large changes of a gradient, but not always those of about 10%."]}, "run_times": {"this_property": ["r²SCAN+rVV10 single point with electric field gradients (44 atoms, 112 k-points): 37 s on 16 vCPUs (Intel Xeon).", "r²SCAN+rVV10 single point (44 atoms, 112 k-points): 46 s on 16 vCPUs (Intel Xeon).", "Together these used 22 vCPU-minutes."]}}